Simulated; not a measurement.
{"material": "amorphous Al₁₃Te₈₇ oxide", "family": "optical oxide films and glasses", "design": {"base": "Te", "second": "Al", "second_percent": 13, "third": null, "third_percent": 0, "fourth": null, "fourth_percent": 0}, "nominal_atomic_percent": {"Al": 4.43, "O": 65.93, "Te": 29.64}, "method": "One cell of this glass, which learned potentials quenched from the melt and DFT then relaxed. One cell's values scatter about the glass's. Springs kept the hot anions from pairing. So fast a quench leaves more disorder than a real glass has, and the composition may really crystallise or unmix. VASP then calculated the cells in r²SCAN+rVV10 at one k-point, without spin. A cell counts as relaxed if no force is over 0.15 eV/Å. A learned potential proposes how the ions follow a strain or a field, and directions in which it slides are pinned. That can leave one cell's modulus a fifth too high. The moduli are Voigt's averages, an upper bound. Neighbours are counted within 1.32 times the cation's usual distance to its three nearest anions, and their means are over the cations. The mean bond length averages each kind of bond's median. The formation energy is from the elements' crystals and molecules, whose runs had their own cutoff and k-meshes, with no correction. The electrons' responses are plain r²SCAN's. The spectrum is of independent electrons on a finer mesh, with the empty bands raised by HSE06's shift. Tauc's line is fitted where α is 30,000 to 200,000 per cm, and no gap is given where it ends well below the cells' lowest transitions. The index is at 633 nm, from ε∞ in a finite field, with that spectrum's dispersion.", "check_against_measurements": {"summary": "Against measurements on dense films and bulk glasses of oxides and oxynitrides, this method's mean error, and its root-mean-square error in a change, were: density 1% low and 5% (45 cases); Young's modulus 18% low and 21% (29 cases); index 1% high and 3% (34 cases); dielectric constant κ 3% low and 37% (76 cases); Tauc gap 13% low and 23% (31 cases, and 1 with no value). Over amorphous materials of all sorts, they were 1% high and 2% for 50 bond lengths, and 1% high and 13% for 53 coordination numbers. No formation energy or thermal conductivity was compared.", "properties": {"density": {"bar": "met", "least_change_taken_as_resolved": "12%"}, "Young's modulus": {"bar": "missed, with an error in a change of 21% (23% among films), against a bar of 11% and 64% for predicting no change", "least_change_taken_as_resolved": "26%"}, "refractive index": {"bar": "missed, with an error in a change of 4.1% among films, against a bar of 3.5% and 19% for predicting no change", "least_change_taken_as_resolved": "7%"}, "dielectric constant κ": {"bar": "missed, with an error in a change of 37% (45% among films), against a bar of 15% and 90% for predicting no change", "least_change_taken_as_resolved": "57%"}, "Tauc gap": {"bar": "missed, with an error in a change of 23%, against a bar of 9% and 39% for predicting no change", "least_change_taken_as_resolved": "26%"}, "mean bond length": {"bar": "missed, with an error in a change of 2.7% among films, against a bar of 2% and 22% for predicting no change", "least_change_taken_as_resolved": "4%"}, "mean coordination number": {"bar": "missed, with an error in a change of 13% (15% among films), against a bar of 10% and 69% for predicting no change", "least_change_taken_as_resolved": "17%"}}}, "atoms_in_the_cell": {"Al": 4, "O": 64, "Te": 29}, "density_g_per_cm3": 5.361, "youngs_modulus_gpa": 56.105, "mean_coordination": 4.061, "mean_bond_length_angstrom": 1.936, "formation_energy_ev_per_atom": -1.315, "static_dielectric_constant": 22.135, "refractive_index": 2.14, "tauc_gap_ev": 3.546, "bulk_modulus_gpa": 37.278, "shear_modulus_gpa": 22.457, "electronic_dielectric_constant": 4.32, "hse06_gap_between_levels_at_gamma_ev": 3.545, "failures": [], "structure_from_the_learned_potential": {"cubic_cell_side_angstrom": 11.27, "positions_angstrom": {"Al": [[9.54, 7.186, 3.137], [1.065, 1.697, 5.557], [6.358, 4.102, 1.964], [1.697, 7.9, 9.245]], "O": [[0.895, 7.607, 10.771], [1.175, 10.164, 0.562], [7.205, 2.077, 9.015], [5.585, 3.91, 10.092], [11.024, 3.388, 9.594], [2.287, 6.355, 8.708], [5.414, 5.451, 1.3], [5.888, 6.512, 5.305], [10.305, 5.518, 2.878], [5.659, 0.158, 7.884], [8.44, 6.479, 4.451], [2.301, 1.506, 4.104], [1.868, 5.917, 1.616], [3.851, 0.506, 1.425], [8.376, 0.091, 7.721], [8.228, 7.093, 1.896], [0.014, 7.198, 4.234], [8.123, 1.357, 3.611], [2.519, 0.135, 8.789], [8.344, 0.842, 10.997], [6.325, 4.407, 3.657], [6.941, 4.559, 7.862], [4.52, 1.415, 10.228], [10.963, 1.897, 4.393], [5.164, 0.996, 3.773], [4.282, 7.801, 0.507], [8.964, 3.748, 4.21], [5.038, 9.737, 5.42], [5.462, 9.91, 2.588], [3.944, 5.103, 6.878], [10.666, 5.952, 9.251], [4.002, 7.89, 3.602], [5.31, 9.975, 10.403], [0.91, 9.648, 3.215], [1.434, 5.976, 6.105], [9.427, 11.064, 5.085], [10.726, 0.622, 9.175], [8.331, 9.561, 0.687], [6.665, 8.924, 8.249], [1.08, 9.076, 8.05], [9.221, 8.649, 6.933], [4.167, 0.916, 6.043], [2.112, 8.892, 5.503], [3.607, 5.38, 4.108], [11.214, 2.259, 6.956], [3.212, 8.774, 9.457], [9.806, 11.131, 2.231], [1.175, 4.303, 3.934], [8.003, 4.157, 1.439], [2.007, 1.41, 11.055], [9.496, 8.853, 3.831], [10.54, 7.985, 1.556], [9.444, 9.592, 9.492], [1.303, 0.057, 6.354], [5.443, 2.674, 1.556], [10.139, 4.921, 0.374], [2.962, 3.668, 9.329], [9.415, 5.171, 6.933], [10.753, 1.581, 0.64], [6.745, 7.551, 11.237], [1.248, 3.274, 1.485], [2.385, 2.839, 6.176], [6.434, 2.305, 6.271], [8.146, 6.72, 8.902]], "Te": [[3.772, 2.405, 4.866], [5.756, 7.277, 1.662], [8.799, 7.796, 0.216], [6.037, 0.353, 6.021], [11.24, 5.371, 4.978], [1.157, 8.42, 1.297], [4.03, 6.709, 5.365], [0.271, 9.132, 4.866], [5.823, 3.099, 8.136], [5.65, 0.717, 1.94], [3.998, 9.794, 3.823], [7.64, 7.682, 7.277], [9.797, 11.032, 0.212], [3.289, 11.146, 10.628], [2.22, 4.81, 7.599], [7.428, 5.012, 5.04], [2.516, 10.127, 7.224], [5.0, 8.183, 9.933], [1.131, 1.338, 1.522], [10.023, 10.301, 7.88], [7.161, 0.135, 9.271], [9.721, 3.872, 2.081], [0.712, 1.939, 8.684], [4.015, 3.222, 10.847], [8.521, 10.508, 3.473], [2.542, 4.529, 2.567], [8.91, 4.931, 8.68], [0.408, 5.019, 10.552], [9.193, 1.903, 5.107]]}}, "structure_relaxed_by_dft": {"cubic_cell_side_angstrom": 11.439, "positions_angstrom": {"Al": [[9.67, 7.296, 3.165], [1.008, 1.673, 5.714], [6.498, 4.216, 1.971], [1.719, 7.996, 9.403]], "O": [[0.874, 7.666, 10.904], [1.139, 10.22, 0.537], [7.277, 2.082, 9.119], [5.634, 3.906, 10.195], [11.218, 3.335, 9.762], [2.334, 6.505, 8.739], [5.63, 5.586, 1.243], [5.956, 6.562, 5.425], [10.413, 5.608, 2.897], [5.835, 0.109, 7.924], [8.544, 6.582, 4.469], [2.269, 1.446, 4.28], [1.991, 5.952, 1.601], [3.902, 0.688, 1.455], [8.557, 0.07, 7.918], [8.361, 7.22, 1.89], [11.383, 7.28, 4.318], [8.27, 1.372, 3.641], [2.581, 0.03, 8.973], [8.52, 0.804, 11.089], [6.463, 4.588, 3.658], [7.069, 4.597, 7.978], [4.51, 1.43, 10.316], [11.108, 1.952, 4.526], [5.169, 1.117, 3.868], [4.421, 7.947, 0.537], [9.077, 3.794, 4.236], [5.048, 10.031, 5.497], [5.49, 10.161, 2.658], [3.92, 5.134, 6.919], [10.855, 5.901, 9.364], [4.162, 8.07, 3.745], [5.325, 10.154, 10.5], [0.921, 9.68, 3.262], [1.404, 6.043, 6.172], [9.578, 11.252, 5.105], [10.951, 0.586, 9.329], [8.525, 9.702, 0.714], [6.864, 9.008, 8.476], [1.111, 9.192, 8.212], [9.374, 8.782, 7.121], [4.238, 1.062, 6.226], [2.068, 9.055, 5.62], [3.665, 5.544, 4.103], [11.328, 2.224, 7.123], [3.216, 8.861, 9.733], [9.925, 11.302, 2.251], [1.196, 4.448, 3.942], [8.161, 4.211, 1.474], [1.999, 1.389, 11.202], [9.635, 8.992, 3.835], [10.681, 8.062, 1.545], [9.658, 9.716, 9.685], [1.313, 0.066, 6.587], [5.561, 2.791, 1.629], [10.322, 4.916, 0.374], [2.969, 3.756, 9.465], [9.578, 5.221, 7.016], [10.942, 1.589, 0.697], [6.874, 7.757, 11.414], [1.331, 3.284, 1.52], [2.297, 2.869, 6.299], [6.574, 2.353, 6.393], [8.347, 6.763, 9.008]], "Te": [[3.678, 2.448, 5.008], [5.924, 7.396, 1.641], [8.943, 7.945, 0.224], [6.079, 0.439, 6.055], [11.42, 5.456, 5.024], [1.126, 8.49, 1.234], [4.112, 6.818, 5.399], [0.253, 9.234, 4.903], [5.941, 3.143, 8.206], [5.671, 0.862, 2.038], [4.057, 9.973, 3.875], [7.799, 7.808, 7.448], [9.96, 11.212, 0.233], [3.324, 11.327, 10.775], [2.228, 4.94, 7.691], [7.553, 5.115, 5.064], [2.494, 10.229, 7.344], [5.025, 8.353, 10.124], [1.177, 1.377, 1.517], [10.184, 10.437, 8.076], [7.257, 0.157, 9.36], [9.865, 3.952, 2.134], [0.722, 1.917, 8.799], [4.051, 3.25, 10.923], [8.673, 10.67, 3.518], [2.606, 4.597, 2.617], [9.06, 4.972, 8.751], [0.383, 4.971, 10.692], [9.307, 1.93, 5.136]]}}, "run_times": ["melt and quench on the learned potential PET-MAD-S 1.6 (with VASP's single points, to correct its pressure), 6 runs (97 to 102 atoms): 5,020 to 8,030 s each on 4 vCPUs (AMD EPYC, Intel Xeon).", "r²SCAN+rVV10 relaxation in VASP, 6 runs (97 to 102 atoms): 309 to 1,465 s each on 16 vCPUs (AMD EPYC, Intel Xeon).", "r²SCAN response to a field in VASP, 4 runs (97 to 102 atoms): 992 to 2,359 s each on 16 vCPUs (AMD EPYC, Intel Xeon).", "r²SCAN+rVV10 force constants in VASP, 4 runs (97 to 102 atoms): 324 to 596 s each on 16 vCPUs (AMD EPYC, Intel Xeon).", "r²SCAN+rVV10 elastic constants in VASP, 6 runs (97 to 102 atoms): 440 to 1,053 s each on 16 vCPUs (AMD EPYC, Intel Xeon).", "HSE06 levels in VASP, 4 runs (97 to 102 atoms): 136 to 215 s each on 16 vCPUs (AMD EPYC, Intel Xeon).", "r²SCAN optical spectrum in VASP, 4 runs (97 to 102 atoms): 352 to 910 s each on 16 vCPUs (AMD EPYC, Intel Xeon)."]}